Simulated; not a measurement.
{"formula": "Ba6Bi2PSe", "space_group": "P2_1/c", "property": "magnetic ground state among collinear orders", "method": {"name": "r²SCAN+rVV10", "program": "dft", "known_error": "On metals with no moment on V to Ni or in an f shell in our tests, it told rightly whether a magnet has a net moment or is an antiferromagnet in 4 of 7, gave moments to 7 of 18 that have no magnetic order, and made weak magnets' moments several times too large. Its competing phases and elements may have used any of our builds. Put on one zero, their energies agreed within 0.13 meV per atom in nine of ten, but about one magnetic run in fifty ended in another state."}, "notes": ["The moments are spins alone, and a site's is that within a sphere whose radius is about 0.4 of its atom's shortest bond.", "A label such as Ba1 counts that element's sites, in the structure's order.", "The values with spin–orbit coupling rest on a further run, with no atom moved and the spins started along c. All the others leave it out.", "The polarisation is averaged over about 0.1 eV."], "caution": "Some of these results are doubtful; see the notes after them.", "values": {"magnetic_order": "ferromagnetic", "kind_of_order_is_decided_in_this_method": false, "net_moment_μB_per_formula_unit": 0.98, "magnetisation_T": 0.027, "site_moments_μB": {"Ba1": 0.04}, "spin_polarisation_at_fermi_level_percent": 92, "with_spin_orbit": {"net_spin_moment_μB_per_formula_unit": 0.96}, "without_it_on_the_same_k_points": {"net_spin_moment_μB_per_formula_unit": 0.96}, "list_of_orders": [{"order": "parallel spins", "energy_meV_per_magnetic_atom": 0}, {"order": "no moments", "energy_meV_per_magnetic_atom": 11.5}]}, "structure": {"cell": {"a": 7.963, "b": 9.158, "c": 14.237, "beta": 123.79}, "sites": [["Ba", "4e", 0.1185, 0.046, 0.2458], ["Ba", "4e", 0.2337, 0.6962, 0.0622], ["Ba", "4e", 0.3838, 0.1839, 0.0637], ["Bi", "4e", 0.2943, 0.0971, 0.748], ["P", "2a", 0, 0, 0], ["Se", "2d", 0.5, 0, 0.5]], "relaxed_in": "r²SCAN+rVV10", "starting_structure": "a calculated one from the Alexandria database"}, "ground_state": {"method": "r²SCAN+rVV10", "program": "dft", "energy_above_hull_meV_per_atom": 67}, "notes_on_the_results": {"notes": ["A rougher run with slight opposed spins ended close enough in energy to parallel spins that those may not be the lowest, so the kind of order isn't decided.", "By their coarse meshes of k-points, the list's energies can be several meV off.", "DFT often gives a metal weak moments that the real one lacks, so this one's may not be real.", "This is the lowest state found from nine collinear starts. The list's distances and energies, per Ba, are from rougher runs with fewer k-points, on the structure relaxed from parallel spins. With the two compared states relaxed and with the full k-points, the best other state lies 10.0 meV per Ba higher. Most of the moment lies outside the spheres of the atoms that count as magnetic, so these energies aren't couplings between those atoms' spins. One rougher run, whose opposed spins are slight within the atomic spheres, ended 4.2 meV per Ba above parallel spins, and isn't counted among the other states. So parallel spins may lead by less or not at all.", "It isn't a half-metal: the minority spin has a gap of 1.15 eV, but the Fermi level lies 0.22 eV above it."]}}